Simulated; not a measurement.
{"material": "amorphous SiO₂/largely crystalline HfO₂ with an oxide layer of 50% Be and 50% Nb", "family": "dipole layers between amorphous silica and largely crystalline hafnia", "design": {"dopant": "Nb", "codopant": "Be", "share": 50}, "added_cations_1e14_per_cm2": {"Be": 3.63, "Nb": 3.63}, "method": "Learned potentials made this structure. NEP89 quenched the two films, and PET-MAD relaxed them, and then, with every mass set to 25 u, melted the middle of the stack at 5000 K, held it at 3200 K for 4.5 ps, cooled it to 1400 K in 9 ps and then to 100 K, and relaxed it. r²SCAN at 500 eV (PAW, Γ point, dipole correction) then relaxed it for up to 12 steps, towards 0.12 eV/Å. Atoms tagged 0 stayed where the potentials put them, and those tagged 2 moved as one body. The undoped stacks' and crystalline oxides' values were calculated beforehand in the DFT code, with the same PAW files. A threshold shift is the vacuum step of a blank, which is the same stack with a layer of HfO₂, less this stack's.", "check_against_measurements": "This method missed its check: for six elements, differences between mean shifts were 0.32 V off, where 0.25 was allowed and predicting no change gives 0.44. That supports a large change's direction, and not its size. The other quantities are unchecked. No measured shift was compared for Be. No measured shift was compared for Nb.", "limits": "There is no silicon channel, gate metal or fixed charge, and the layer was put at the interface by hand. The potentials have no explicit long-range electrostatics. PET-MAD's energies favour large dipoles more than r²SCAN's do, so it probably exaggerates differences between layers. The slab's free faces can set its gap. The melt's height is fixed by an assumed volume for each oxide, which the added thickness mostly repeats.", "note": "This is one small glass. Its step scatters from glass to glass by 0.6 to 1.2 V, depending on the layer, so only the mean of many is a prediction. A state's shares are as the DFT code divides it among the atoms, and another division would give other shares.", "zero_of_the_shifts": "The blank only adds HfO₂ to HfO₂, which should shift nothing, yet its vacuum step lies 0.26 ± 0.05 V from that of the stack with no layer, for an unknown cause. So the zero of these shifts is unsure by about that much, and those from the blank were mostly more negative than the measured ones. This layer's mean shift is negative from the blank and positive from the stack with no layer, so the calculation doesn't show which way it moves a threshold.", "threshold_shift_of_all_cells_V": {"mean": -0.103, "standard_error": 0.074, "cells": 126, "mean_from_the_stack_with_no_layer": 0.166}, "r2SCAN": {"vacuum_step_hafnia_less_silica_eV": -1.599, "slab_gap_eV": 3.448, "highest_filled_state_shares": {"Si": 0.03, "O": 0.94, "Hf": 0.01, "Nb": 0.0, "Be": 0.02}, "lowest_empty_state_shares": {"Si": 0.0, "O": 0.32, "Hf": 0.05, "Nb": 0.63, "Be": 0.0}, "threshold_shift_V": -0.267, "largest_force_left_eV_per_angstrom": 0.112, "dopants": {"Be": {"effective_coordination_number": 3.57, "oxygen_bond_angstrom": 1.611, "share_of_its_oxygens_on_Si": 0.29, "share_of_its_oxygens_on_Hf": 0.71}, "Nb": {"effective_coordination_number": 4.72, "oxygen_bond_angstrom": 1.938, "share_of_its_oxygens_on_Si": 0.2, "share_of_its_oxygens_on_Hf": 0.7}}, "Si_O_Si_bridges": 44, "oxygens_on_one_Si": 8, "O_O_bonds": 0}, "structure_from_the_learned_potentials": {"cell_angstrom": [10.5, 10.5, 29.0], "elements": "Si O O O O Si O Si O O O O O O O O Si O O O O Si Si O Si Si Si Si O O O O O O O O O Si O O O Si Si O O O Si O Si Si Si Si O O Si O O O O O O O Si Si O O Si Si O Si O O O O O O O Hf O O O O O O Hf Hf Hf Hf Hf Hf Hf O O Hf Hf Hf Hf Hf Hf Hf Hf Hf Hf O O O O O Hf O O O Hf O O Hf O O O O O O O O O O O O O Hf O O Hf O O O O O Hf O O O O O O O O O O Nb O O Nb Nb O O O O Be Nb O O Be Be Be O", "tags": "0000011001100101111111111000100010000001101111100111010010010100111111102211121211121211122221211111122122122111212211122212221222112222111221121111111111111111111111", "positions_angstrom": [[9.438, 1.567, 7.512], [3.667, 6.087, 7.672], [10.252, 8.343, 5.892], [7.912, 2.169, 7.665], [0.241, 3.894, 8.793], [2.842, 7.654, 13.827], [4.597, 4.705, 13.209], [0.986, 3.529, 7.42], [6.335, 0.138, 7.427], [5.254, 7.696, 11.496], [4.762, 10.404, 11.06], [3.45, 8.221, 9.195], [4.907, 9.695, 5.535], [1.322, 2.089, 11.099], [9.073, 8.654, 8.391], [1.047, 4.036, 12.944], [0.763, 5.569, 12.438], [7.056, 0.853, 11.82], [0.893, 5.535, 10.807], [10.286, 6.142, 17.859], [9.758, 10.296, 15.574], [6.352, 6.833, 10.725], [7.256, 10.3, 13.058], [1.712, 6.669, 13.15], [10.192, 4.968, 9.849], [6.342, 1.71, 7.782], [2.511, 9.424, 8.605], [1.383, 8.343, 6.095], [3.326, 8.788, 12.726], [2.467, 2.821, 7.542], [5.47, 8.047, 7.475], [5.261, 2.635, 6.966], [7.336, 0.496, 14.545], [9.355, 0.16, 6.732], [1.267, 4.969, 6.746], [10.402, 2.577, 6.656], [9.43, 6.233, 9.132], [3.481, 10.419, 5.947], [10.253, 1.352, 8.906], [1.778, 10.34, 9.712], [5.476, 6.32, 9.454], [2.72, 5.62, 6.425], [4.604, 3.145, 12.972], [9.094, 4.226, 10.805], [6.004, 1.662, 9.382], [5.319, 8.628, 16.46], [1.591, 2.53, 12.664], [7.583, 8.795, 6.146], [6.082, 9.27, 6.611], [5.733, 1.247, 10.916], [4.772, 9.11, 12.081], [9.026, 7.702, 9.659], [2.229, 6.995, 5.661], [8.022, 3.84, 13.244], [9.071, 9.065, 6.803], [2.196, 9.582, 5.376], [0.523, 9.199, 13.202], [1.453, 8.596, 7.701], [3.56, 4.339, 5.759], [7.508, 7.819, 10.179], [3.37, 10.364, 7.587], [9.999, 8.141, 10.888], [4.518, 7.212, 8.484], [3.714, 2.834, 6.446], [9.664, 5.843, 12.764], [6.169, 5.18, 15.373], [9.93, 9.308, 12.011], [8.438, 4.917, 12.134], [10.109, 0.191, 11.213], [0.632, 0.903, 10.196], [5.105, 2.602, 11.527], [3.457, 1.497, 5.516], [0.189, 9.834, 21.597], [3.693, 2.06, 21.805], [0.222, 8.625, 18.012], [1.12, 3.2, 15.78], [4.201, 0.504, 17.594], [7.192, 0.588, 23.186], [5.348, 5.949, 19.638], [7.188, 9.834, 21.599], [5.442, 3.428, 19.901], [3.57, 3.105, 17.979], [1.804, 6.001, 19.474], [5.44, 6.995, 23.617], [7.04, 4.902, 19.501], [3.691, 0.586, 23.184], [7.283, 3.528, 15.01], [7.339, 10.294, 19.553], [1.748, 7.096, 17.793], [1.94, 8.425, 22.081], [8.941, 3.178, 22.101], [8.939, 4.552, 23.57], [1.942, 1.738, 23.621], [8.893, 7.601, 18.313], [5.44, 8.425, 22.081], [0.279, 10.107, 19.463], [1.645, 2.114, 17.583], [5.48, 2.212, 18.174], [5.122, 7.374, 18.112], [3.537, 4.657, 19.415], [3.638, 10.013, 19.456], [7.19, 5.844, 23.196], [3.69, 5.845, 23.195], [5.408, 8.687, 19.668], [8.94, 6.994, 23.616], [5.439, 9.799, 23.548], [7.637, 1.523, 18.32], [1.938, 4.552, 23.57], [5.441, 3.177, 22.102], [3.245, 8.6, 17.918], [5.5, 0.762, 19.635], [1.995, 0.751, 19.141], [0.19, 5.844, 23.194], [0.384, 3.751, 17.949], [3.688, 4.585, 21.616], [0.191, 0.588, 23.184], [6.738, 4.062, 17.682], [6.378, 1.735, 16.295], [1.364, 6.039, 16.034], [0.189, 4.586, 21.615], [5.44, 4.553, 23.57], [7.191, 4.587, 21.615], [1.939, 8.867, 20.042], [0.19, 2.063, 21.806], [8.943, 9.797, 23.549], [1.939, 6.994, 23.615], [10.209, 1.214, 18.012], [3.69, 7.308, 21.8], [0.189, 7.308, 21.798], [8.94, 8.424, 22.082], [8.868, 8.681, 19.965], [8.975, 3.379, 19.868], [1.942, 3.177, 22.101], [8.941, 1.737, 23.623], [7.19, 7.308, 21.798], [7.192, 2.062, 21.807], [8.752, 6.02, 19.725], [1.933, 0.528, 16.199], [0.045, 4.852, 19.595], [5.443, 1.737, 23.624], [1.941, 9.8, 23.55], [3.628, 6.054, 17.788], [9.063, 0.687, 20.114], [3.686, 9.833, 21.596], [0.845, 1.404, 13.627], [8.507, 9.342, 12.77], [7.946, 9.52, 17.704], [5.657, 2.543, 14.087], [7.098, 6.648, 17.7], [0.112, 4.673, 16.251], [1.88, 3.517, 20.0], [3.13, 2.455, 13.111], [8.268, 0.826, 16.502], [0.862, 10.378, 14.715], [8.877, 2.401, 15.867], [4.05, 6.888, 14.514], [5.915, 9.423, 13.181], [7.113, 5.742, 11.653], [9.071, 1.928, 19.118], [3.888, 9.749, 16.155], [2.309, 8.755, 15.063], [4.519, 0.333, 14.885], [4.931, 5.636, 14.382], [5.816, 1.184, 14.891], [7.105, 5.394, 16.682], [8.684, 4.968, 15.946]]}, "structure_after_r2SCAN": {"cell_angstrom": [10.5, 10.5, 29.0], "elements": "Si O O O O Si O Si O O O O O O O O Si O O O O Si Si O Si Si Si Si O O O O O O O O O Si O O O Si Si O O O Si O Si Si Si Si O O Si O O O O O O O Si Si O O Si Si O Si O O O O O O O Hf O O O O O O Hf Hf Hf Hf Hf Hf Hf O O Hf Hf Hf Hf Hf Hf Hf Hf Hf Hf O O O O O Hf O O O Hf O O Hf O O O O O O O O O O O O O Hf O O Hf O O O O O Hf O O O O O O O O O O Nb O O Nb Nb O O O O Be Nb O O Be Be Be O", "tags": "0000011001100101111111111000100010000001101111100111010010010100111111102211121211121211122221211111122122122111212211122212221222112222111221121111111111111111111111", "positions_angstrom": [[9.438, 1.567, 7.512], [3.667, 6.087, 7.672], [10.252, 8.343, 5.892], [7.912, 2.169, 7.665], [0.241, 3.894, 8.793], [2.621, 7.738, 13.735], [4.322, 4.748, 13.029], [0.986, 3.529, 7.42], [6.335, 0.138, 7.427], [5.2, 7.709, 11.492], [4.636, 10.386, 10.948], [3.45, 8.221, 9.195], [4.907, 9.695, 5.535], [1.21, 2.08, 11.093], [9.073, 8.654, 8.391], [0.883, 4.056, 12.924], [0.618, 5.585, 12.419], [6.846, 0.942, 11.813], [0.818, 5.536, 10.807], [9.849, 6.234, 17.746], [9.423, 10.387, 15.489], [6.286, 6.833, 10.719], [7.037, 10.367, 13.021], [1.502, 6.73, 13.113], [10.145, 4.95, 9.839], [6.342, 1.71, 7.782], [2.511, 9.424, 8.605], [1.383, 8.343, 6.095], [3.147, 8.803, 12.592], [2.467, 2.821, 7.542], [5.47, 8.047, 7.475], [5.261, 2.635, 6.966], [7.075, 0.571, 14.502], [9.355, 0.16, 6.732], [1.267, 4.969, 6.746], [10.402, 2.577, 6.656], [9.43, 6.233, 9.132], [3.481, 10.419, 5.947], [10.253, 1.352, 8.906], [1.756, 10.324, 9.718], [5.426, 6.294, 9.46], [2.72, 5.62, 6.425], [4.347, 3.179, 12.846], [9.023, 4.221, 10.783], [5.958, 1.684, 9.361], [4.952, 8.731, 16.388], [1.391, 2.545, 12.652], [7.583, 8.795, 6.146], [6.082, 9.27, 6.611], [5.552, 1.269, 10.855], [4.619, 9.117, 11.999], [8.963, 7.685, 9.64], [2.229, 6.995, 5.661], [7.866, 3.822, 13.208], [9.071, 9.065, 6.803], [2.196, 9.582, 5.376], [0.288, 9.208, 13.196], [1.453, 8.596, 7.701], [3.56, 4.339, 5.759], [7.431, 7.796, 10.119], [3.37, 10.364, 7.587], [9.86, 8.112, 10.923], [4.518, 7.212, 8.484], [3.714, 2.834, 6.446], [9.523, 5.829, 12.762], [5.828, 5.236, 15.21], [9.734, 9.325, 11.982], [8.33, 4.888, 12.108], [10.001, 0.168, 11.151], [0.586, 0.867, 10.192], [4.8, 2.586, 11.405], [3.457, 1.497, 5.516], [-0.296, 9.906, 21.454], [3.208, 2.132, 21.662], [-0.246, 8.718, 17.876], [0.76, 3.316, 15.71], [3.821, 0.613, 17.495], [6.707, 0.66, 23.042], [4.888, 6.041, 19.519], [6.703, 9.905, 21.455], [4.981, 3.518, 19.76], [3.125, 3.2, 17.852], [1.336, 6.067, 19.376], [4.955, 7.066, 23.473], [6.576, 4.989, 19.365], [3.206, 0.658, 23.041], [6.975, 3.59, 14.925], [6.869, 10.379, 19.433], [1.304, 7.216, 17.732], [1.455, 8.497, 21.938], [8.456, 3.25, 21.958], [8.454, 4.624, 23.427], [1.456, 1.81, 23.478], [8.429, 7.683, 18.163], [4.955, 8.496, 21.938], [-0.192, 10.192, 19.328], [1.212, 2.248, 17.495], [5.056, 2.295, 18.046], [4.666, 7.461, 18.0], [3.075, 4.74, 19.28], [3.184, 10.12, 19.326], [6.704, 5.916, 23.052], [3.204, 5.917, 23.052], [4.952, 8.778, 19.547], [8.454, 7.065, 23.473], [4.954, 9.871, 23.405], [7.175, 1.623, 18.247], [1.453, 4.624, 23.427], [4.956, 3.248, 21.959], [2.832, 8.71, 17.789], [5.038, 0.86, 19.547], [1.532, 0.824, 19.015], [-0.295, 5.916, 23.051], [-0.117, 3.822, 17.827], [3.203, 4.656, 21.473], [-0.294, 0.66, 23.041], [6.297, 4.16, 17.541], [6.027, 1.832, 16.185], [0.943, 6.168, 15.958], [-0.296, 4.658, 21.472], [4.955, 4.624, 23.426], [6.706, 4.658, 21.472], [1.466, 8.922, 19.88], [-0.295, 2.135, 21.662], [8.458, 9.869, 23.406], [1.454, 7.066, 23.471], [9.724, 1.273, 17.888], [3.205, 7.38, 21.656], [-0.296, 7.379, 21.654], [8.455, 8.495, 21.938], [8.374, 8.742, 19.822], [8.506, 3.449, 19.746], [1.457, 3.248, 21.958], [8.456, 1.808, 23.48], [6.705, 7.379, 21.655], [6.707, 2.134, 21.664], [8.282, 6.1, 19.588], [1.588, 0.601, 16.146], [-0.437, 4.938, 19.46], [4.958, 1.809, 23.48], [1.456, 9.871, 23.406], [3.161, 6.153, 17.689], [8.594, 0.755, 20.012], [3.2, 9.905, 21.453], [0.568, 1.46, 13.59], [8.286, 9.418, 12.692], [7.528, 9.636, 17.57], [5.426, 2.594, 13.937], [6.636, 6.741, 17.56], [-0.296, 4.789, 16.145], [1.408, 3.573, 19.836], [2.916, 2.454, 13.126], [7.938, 0.92, 16.443], [0.542, 10.438, 14.668], [8.54, 2.521, 15.835], [3.806, 6.943, 14.42], [5.694, 9.496, 13.146], [7.021, 5.735, 11.642], [8.586, 1.997, 19.031], [3.545, 9.866, 16.044], [2.065, 8.85, 14.943], [4.231, 0.421, 14.779], [4.642, 5.677, 14.213], [5.531, 1.263, 14.78], [6.674, 5.485, 16.544], [8.286, 5.091, 15.868]]}, "run_times": ["melt and quench of 2 cells with the learned potential PET-MAD, 64 runs (166 atoms): 3,505 to 8,430 s each on 4 vCPUs (AMD EPYC).", "r²SCAN relaxation, 128 runs (166 atoms): 115 to 928 s each on 16 vCPUs (AMD EPYC, Intel Xeon).", "HSE06 single point, 4 runs (166 atoms): 408 to 660 s each on 16 vCPUs (AMD EPYC, Intel Xeon)."]}